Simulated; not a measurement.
{"material": "amorphous Hf₈₉Al₁₁ oxide", "family": "amorphous high-κ oxides", "design": {"base": "Hf", "second": "Al", "second_percent": 11, "third": null, "third_percent": 0, "fourth": null, "fourth_percent": 0, "nitrogen": 0}, "nominal_atomic_percent": {"Al": 3.74, "Hf": 30.22, "O": 66.04}, "method": "One cell of this glass, which learned potentials quenched from the melt and DFT then relaxed. One cell's values scatter about the glass's. Springs kept the hot anions from pairing. So fast a quench leaves more disorder than a real glass has, and the composition may really crystallise or unmix. VASP then calculated the cells in r²SCAN+rVV10 at one k-point, without spin. A cell counts as relaxed if no force is over 0.15 eV/Å. A learned potential proposes how the ions follow a strain or a field, and directions in which it slides are pinned. That can leave one cell's modulus a fifth too high. The moduli are Voigt's averages, an upper bound. Neighbours are counted within 1.32 times the cation's usual distance to its three nearest anions, and their means are over the cations. The mean bond length averages each kind of bond's median. The formation energy is from the elements' crystals and molecules, whose runs had their own cutoff and k-meshes, with no correction. The electrons' responses are plain r²SCAN's. The spectrum is of independent electrons on a finer mesh, with the empty bands raised by HSE06's shift. Tauc's line is fitted where α is 30,000 to 200,000 per cm, and no gap is given where it ends well below the cells' lowest transitions. The index is at 633 nm, from ε∞ in a finite field, with that spectrum's dispersion.", "check_against_measurements": {"summary": "Against measurements on dense films and bulk glasses of oxides and oxynitrides, this method's mean error, and its root-mean-square error in a change, were: density 1% low and 5% (45 cases); Young's modulus 18% low and 21% (29 cases); index 1% high and 3% (34 cases); dielectric constant κ 3% low and 37% (76 cases); Tauc gap 13% low and 23% (31 cases, and 1 with no value). Over amorphous materials of all sorts, they were 1% high and 2% for 50 bond lengths, and 1% high and 13% for 53 coordination numbers. No formation energy or thermal conductivity was compared.", "properties": {"density": {"bar": "met", "least_change_taken_as_resolved": "12%"}, "Young's modulus": {"bar": "missed, with an error in a change of 21% (23% among films), against a bar of 11% and 64% for predicting no change", "least_change_taken_as_resolved": "26%"}, "refractive index": {"bar": "missed, with an error in a change of 4.1% among films, against a bar of 3.5% and 19% for predicting no change", "least_change_taken_as_resolved": "7%"}, "dielectric constant κ": {"bar": "missed, with an error in a change of 37% (45% among films), against a bar of 15% and 90% for predicting no change", "least_change_taken_as_resolved": "57%"}, "Tauc gap": {"bar": "missed, with an error in a change of 23%, against a bar of 9% and 39% for predicting no change", "least_change_taken_as_resolved": "26%"}, "mean bond length": {"bar": "missed, with an error in a change of 2.7% among films, against a bar of 2% and 22% for predicting no change", "least_change_taken_as_resolved": "4%"}, "mean coordination number": {"bar": "missed, with an error in a change of 13% (15% among films), against a bar of 10% and 69% for predicting no change", "least_change_taken_as_resolved": "17%"}}}, "atoms_in_the_cell": {"Al": 4, "Hf": 31, "O": 68}, "density_g_per_cm3": 8.744, "youngs_modulus_gpa": 127.239, "mean_coordination": 5.886, "mean_bond_length_angstrom": 2.067, "formation_energy_ev_per_atom": -3.651, "static_dielectric_constant": 16.385, "refractive_index": 2.042, "tauc_gap_ev": 5.517, "bulk_modulus_gpa": 123.218, "shear_modulus_gpa": 47.91, "electronic_dielectric_constant": 4.051, "hse06_gap_between_levels_at_gamma_ev": 5.278, "failures": [], "structure_from_the_learned_potential": {"cubic_cell_side_angstrom": 10.867, "positions_angstrom": {"Al": [[2.639, 2.138, 5.179], [0.613, 5.069, 8.699], [1.024, 9.522, 1.285], [5.02, 1.593, 7.128]], "Hf": [[9.462, 7.972, 10.386], [7.336, 10.867, 0.196], [6.685, 3.908, 2.041], [6.777, 7.1, 2.719], [9.149, 2.22, 10.122], [4.226, 10.05, 4.967], [9.854, 0.814, 2.82], [3.066, 7.448, 8.466], [7.978, 9.272, 4.863], [9.608, 6.924, 6.713], [9.774, 3.862, 4.011], [0.685, 10.234, 5.595], [3.751, 4.695, 3.138], [5.626, 9.208, 7.904], [7.384, 4.146, 7.204], [1.831, 5.401, 5.672], [2.613, 7.856, 3.263], [4.727, 1.128, 2.458], [5.552, 2.832, 10.133], [2.554, 2.123, 8.601], [0.741, 10.382, 8.973], [10.39, 2.431, 6.606], [10.24, 6.978, 3.172], [9.505, 5.093, 0.609], [6.114, 6.156, 9.94], [7.485, 1.596, 4.872], [5.088, 6.657, 5.929], [1.35, 2.188, 1.113], [8.643, 10.141, 7.868], [4.452, 8.808, 0.487], [3.144, 5.169, 0.151]], "O": [[2.459, 3.948, 1.654], [0.555, 0.31, 1.555], [1.285, 1.294, 10.04], [6.026, 5.001, 6.073], [9.167, 2.91, 8.205], [3.599, 6.288, 4.535], [10.241, 5.732, 9.708], [5.793, 0.436, 4.197], [8.763, 1.138, 1.057], [10.445, 5.044, 2.517], [4.643, 1.603, 8.843], [0.066, 2.55, 2.729], [7.927, 2.983, 3.3], [3.39, 3.406, 10.031], [2.018, 5.837, 9.472], [7.008, 9.994, 9.158], [1.153, 1.379, 5.695], [6.394, 7.796, 4.666], [7.952, 6.552, 10.358], [5.95, 7.554, 0.968], [8.242, 5.889, 7.542], [7.189, 1.657, 9.729], [1.578, 8.649, 8.156], [3.159, 6.346, 1.947], [4.237, 8.484, 6.514], [0.754, 8.369, 2.587], [9.627, 8.447, 8.37], [6.229, 4.337, 8.95], [10.062, 7.014, 1.132], [9.643, 1.744, 4.722], [5.255, 4.707, 0.453], [4.388, 8.88, 3.351], [8.515, 8.103, 3.252], [6.013, 2.076, 1.109], [5.527, 10.423, 1.077], [2.687, 3.823, 4.608], [8.062, 0.165, 6.157], [3.241, 6.031, 7.013], [0.396, 9.108, 10.583], [8.354, 9.226, 0.504], [10.748, 10.324, 3.92], [2.732, 9.077, 1.349], [5.126, 10.777, 6.721], [2.237, 0.291, 7.93], [8.636, 3.485, 5.791], [10.495, 0.164, 7.274], [0.318, 3.927, 5.469], [6.429, 2.347, 6.5], [5.519, 7.083, 8.173], [9.79, 8.771, 5.729], [3.343, 0.881, 4.186], [5.672, 5.454, 3.098], [2.295, 9.266, 4.907], [8.11, 10.851, 3.57], [0.466, 6.005, 7.162], [4.193, 9.184, 9.388], [1.027, 3.426, 8.014], [7.343, 8.758, 6.848], [3.125, 1.323, 1.414], [9.497, 0.251, 9.511], [10.654, 3.377, 0.106], [9.451, 5.995, 4.864], [4.086, 6.885, 10.293], [4.975, 3.063, 3.098], [3.516, 2.382, 6.69], [1.136, 6.672, 4.345], [7.98, 3.748, 0.303], [7.952, 5.588, 2.122]]}}, "structure_relaxed_by_dft": {"cubic_cell_side_angstrom": 10.852, "positions_angstrom": {"Al": [[2.639, 2.116, 5.169], [0.606, 5.068, 8.689], [1.018, 9.511, 1.288], [5.008, 1.582, 7.12]], "Hf": [[9.466, 7.949, 10.359], [7.329, 0.001, 0.198], [6.671, 3.904, 2.046], [6.754, 7.095, 2.724], [9.136, 2.223, 10.113], [4.252, 9.993, 4.954], [9.85, 0.823, 2.813], [3.063, 7.437, 8.447], [7.946, 9.282, 4.849], [9.599, 6.927, 6.706], [9.755, 3.871, 4.004], [0.689, 10.199, 5.595], [3.746, 4.675, 3.136], [5.611, 9.2, 7.912], [7.386, 4.128, 7.215], [1.825, 5.383, 5.662], [2.598, 7.839, 3.254], [4.729, 1.093, 2.452], [5.542, 2.828, 10.129], [2.555, 2.123, 8.592], [0.732, 10.375, 8.956], [10.375, 2.416, 6.587], [10.207, 6.98, 3.177], [9.483, 5.097, 0.615], [6.107, 6.147, 9.939], [7.477, 1.614, 4.866], [5.069, 6.632, 5.927], [1.35, 2.194, 1.107], [8.623, 10.14, 7.851], [4.439, 8.772, 0.507], [3.137, 5.17, 0.154]], "O": [[2.458, 3.944, 1.656], [0.552, 0.316, 1.544], [1.278, 1.295, 10.024], [6.046, 4.996, 6.057], [9.156, 2.924, 8.194], [3.577, 6.273, 4.525], [10.239, 5.769, 9.704], [5.809, 0.389, 4.197], [8.759, 1.147, 1.052], [10.432, 5.05, 2.514], [4.635, 1.597, 8.834], [0.071, 2.56, 2.718], [7.922, 2.983, 3.297], [3.379, 3.397, 10.029], [2.018, 5.828, 9.449], [6.994, 9.997, 9.146], [1.152, 1.362, 5.671], [6.354, 7.804, 4.668], [7.948, 6.528, 10.351], [5.956, 7.52, 0.95], [8.241, 5.878, 7.536], [7.183, 1.66, 9.708], [1.57, 8.634, 8.119], [3.159, 6.342, 1.934], [4.227, 8.458, 6.518], [0.742, 8.356, 2.581], [9.618, 8.446, 8.345], [6.221, 4.329, 8.945], [10.035, 7.016, 1.141], [9.642, 1.745, 4.706], [5.246, 4.691, 0.462], [4.393, 8.854, 3.293], [8.482, 8.102, 3.252], [6.017, 2.057, 1.11], [5.522, 10.391, 1.072], [2.684, 3.801, 4.602], [8.061, 0.191, 6.145], [3.246, 6.01, 7.002], [0.393, 9.102, 10.568], [8.342, 9.209, 0.492], [10.748, 10.31, 3.913], [2.718, 9.078, 1.351], [5.106, 10.754, 6.715], [2.221, 0.292, 7.902], [8.62, 3.459, 5.781], [10.477, 0.171, 7.257], [0.313, 3.924, 5.463], [6.412, 2.346, 6.496], [5.516, 7.083, 8.17], [9.77, 8.763, 5.708], [3.372, 0.866, 4.184], [5.656, 5.45, 3.1], [2.313, 9.249, 4.886], [8.11, 0.001, 3.557], [0.462, 5.992, 7.149], [4.18, 9.166, 9.393], [1.03, 3.43, 8.004], [7.332, 8.771, 6.836], [3.126, 1.323, 1.419], [9.48, 0.261, 9.495], [10.645, 3.388, 0.097], [9.419, 5.984, 4.861], [4.081, 6.872, 10.278], [4.974, 3.044, 3.085], [3.506, 2.378, 6.683], [1.118, 6.668, 4.35], [7.959, 3.746, 0.31], [7.939, 5.584, 2.139]]}}, "run_times": ["melt and quench on the learned potential PET-MAD-S 1.6, 6 runs (98 to 103 atoms): 3,979 to 9,677 s each on 4 vCPUs (AMD EPYC, Intel Xeon).", "r²SCAN+rVV10 relaxation in VASP, 6 runs (98 to 103 atoms): 263 to 471 s each on 16 vCPUs (AMD EPYC, Intel Xeon).", "r²SCAN response to a field in VASP, 4 runs (100 to 103 atoms): 785 to 1,707 s each on 16 vCPUs (AMD EPYC, Intel Xeon).", "r²SCAN+rVV10 force constants in VASP, 4 runs (100 to 103 atoms): 533 to 1,133 s each on 16 vCPUs (AMD EPYC, Intel Xeon).", "r²SCAN+rVV10 elastic constants in VASP, 6 runs (98 to 103 atoms): 902 to 1,837 s each on 16 vCPUs (AMD EPYC, Intel Xeon).", "HSE06 levels in VASP, 4 runs (100 to 103 atoms): 156 to 307 s each on 16 vCPUs (AMD EPYC, Intel Xeon).", "r²SCAN optical spectrum in VASP, 4 runs (100 to 103 atoms): 487 to 559 s each on 16 vCPUs (AMD EPYC, Intel Xeon)."]}